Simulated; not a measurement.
{"formula": "BaMg2As2", "space_group": "P-3m1", "property": "point defect", "of": {"defect": "interstitial Mg"}, "method": {"name": "DD-RSH-CAM supercell at one k-point, with the atoms held where r²SCAN+rVV10 left them after a search in PBEsol, and corrected for its size", "program": "VASP 6.6.1, with our DFT code for the band gap and the permittivities, and pydefect 0.10.1 for the correction", "known_error": "This sort of defect wasn't checked systematically, but donors' levels deeper than 0.1 eV were 0.4 eV from measured ones on average, and anion vacancies' 0.2 eV."}, "notes": ["Charges from +2 to 0 were calculated, in a supercell of 50 atoms whose images lie 10.9 Å apart. There, at one mean-value k-point, away from Γ, VASP relaxed six defect structures with PBEsol, and then, with r²SCAN+rVV10, the best at each charge that the defect held. A relaxation stops, often at its first step in the second functional, once it is predicted to gain under 4 meV more in the first or 8 meV in the second, and that gain is counted. One that runs out of steps may have up to 50 meV left. The size correction (after Kumagai and Oba) uses a static permittivity of 13.5 to 15.6 by axis.", "Only its likeliest places were calculated, so a lower one may have been missed. Only the nearest neighbours are listed, so longer bonds may be left out.", "A shallow level's depth isn't the hybrid's own, since the model takes its mass and permittivity from the study in r²SCAN.", "The remaining notes are on the crystal's structure and ground state.", "The gap in r²SCAN+rVV10 is typically 20 to 30% too narrow, by our tests."], "caution": "Some of these results are doubtful; see the notes after them.", "values": {"host_band_gap_eV": 1.83, "stable_charges": [2, 1, 0], "further_charges_may_be_stable": true, "transition_levels": [{"charges": "+2/+1", "above_valence_band_eV": 1.73, "below_conduction_band_eV": 0.1, "kind": "shallow donor"}, {"charges": "+1/0", "above_valence_band_eV": 1.8, "below_conduction_band_eV": 0.03, "kind": "shallow donor"}]}, "structure": {"cell": {"a": 4.47, "c": 7.724}, "sites": [["Ba", "1a", 0, 0, 0], ["Mg", "2d", "1/3", "2/3", 0.3772], ["As", "2d", "1/3", "2/3", 0.7265]], "relaxed_in": "r²SCAN+rVV10", "starting_structure": "a calculated one from the Materials Project"}, "ground_state": {"method": "r²SCAN+rVV10", "program": "our DFT code", "energy_above_hull_meV_per_atom": 0, "magnetic_order": "none"}, "notes_on_the_results": {"notes": ["VASP then ran DD-RSH-CAM on two of the defect's structures and on the perfect cell, with the atoms held. Those are the states that were stable in r²SCAN or might become so, and the hybrid hasn't tested any other charge. The valence-band top is the perfect cell's highest level, moved by r²SCAN's step from its k-point to the true top, and the gap of 1.8 eV is DD-RSH-CAM's by our DFT code. DD-RSH-CAM's share of exact exchange falls from 100% at short range to 13% at long range, which is the inverse of the crystal's electronic permittivity, and is half way between at 0.4 Å.", "As the Fermi level rises through the gap, the defect's charge goes from +2 to +1, then 0. (+2/+1) is shallow: no deeper state of its electron was found, and a hydrogen-like model with a calculated band mass of 0.38 free-electron masses binds it by roughly 0.1 eV. (+1/0) is shallow: no deeper state of its electron was found, and a hydrogen-like model with a calculated band mass of 0.38 free-electron masses binds it by roughly 0.026 eV. No negative state was found to be stable in the gap.", "Counting from the valence-band top, the study from r²SCAN+rVV10's energies, in HSE06's gap of 1.7 eV, has (+2/+1) shallow, about 0.1 eV from the conduction-band bottom by a hydrogen-like model; (+1/0) shallow, about 0.026 eV from the conduction-band bottom by a hydrogen-like model.", "At a charge of +2, it has 6 Mg at 2.94 Å, 6 As at 2.96 to 3.02 Å and 2 Ba at 3.88 to 3.92 Å.", "In DD-RSH-CAM some of the charge is in a band at a charge of +1, so that state is left out.", "No run was made at a negative charge, since the search stops where PBEsol shows no level of the defect's own for more electrons, so such a state isn't ruled out.", "These further numbers aren't settled. A state at a charge of +1 isn't counted, since some of the charge is in a band. If it is counted, then by DD-RSH-CAM's own states, at +2 and +1, (+2/+1) lies 0.32 eV below the conduction-band bottom. The energy of so spread an electron depends on the cell. At its one k-point, the perfect crystal's lowest empty level lies 0.41 eV above the conduction-band bottom, and the electron gains up to 0.21 eV by exchange with itself."]}, "run_times": {"this_property": ["Our DFT code, r²SCAN DFPT permittivity and Born charges with their ground state (5 atoms, 144 k-points, 320-point k-mesh for the density and further k-points of its own for the field's response): 47 s on 4 vCPUs (AMD EPYC).", "Our DFT code, RPA@r²SCAN dielectric matrix at one q-point with its ground state (5 atoms, 4 k-points, 1,200 empty bands, 150 eV screening cutoff): 11 s on 16 vCPUs (AMD EPYC).", "Our DFT code, DD-RSH-CAM single point (5 atoms, 144 k-points): 25 s on 16 vCPUs (AMD EPYC).", "Our DFT code, DD-RSH-CAM's screened stand-in single point with band energies (5 atoms, 144 k-points, bands at 1 k-point): 29 s on 16 vCPUs (AMD EPYC).", "Our DFT code, r²SCAN single point, 2 runs (5 atoms): 5 s (75 k-points) and 10 s (375 k-points) on 4 vCPUs (AMD EPYC).", "Our DFT code, r²SCAN single point with band energies, 4 runs (5 atoms): from 6 s (75 k-points, bands at 12 k-points) to 11 s (75 k-points, bands at 68 k-points) on 4 vCPUs (AMD EPYC), summing to 33 s.", "Our DFT code, HSE06 single point with band energies (5 atoms, 144 k-points, bands at 1 k-point): 24 s on 16 vCPUs (AMD EPYC).", "Our DFT code, r²SCAN DFPT Γ-point phonons, permittivity and Born charges with their ground state (5 atoms, 144 k-points, 320-point k-mesh for the density and further k-points of its own for the field's response): 25 s on 16 vCPUs (AMD EPYC).", "pydefect, finite-size charge corrections, 7 runs: 1 to 3 s each on 4 vCPUs, summing to 14 s.", "Its runs, timed or not, include those on the perfect crystal, and the semilocal search for the defect's structures."]}}